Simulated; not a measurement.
{"formula": "ErPt2", "space_group": "Fd-3m", "property": "an error bar on a formation energy", "method": {"name": "BEEF-vdW's ensemble, starting from the crystal as relaxed in r²SCAN", "program": "VASP 6.6.1", "settings": {"compare": "elements"}, "run_in": "BEEF-vdW", "as_run": ["Energies in BEEF-vdW, by VASP. Each spread is one standard deviation over its ensemble of functionals, with the structures and densities held.", "The crystal was relaxed again in BEEF-vdW, without spin, as its ground state had no moments, and its volume grew by 3.6%."], "by_quantity": ["formation energy: BEEF-vdW, with its ensemble's spread"], "in_general": "The crystal, its elements and competing phases are relaxed in BEEF-vdW, which has an ensemble of variants (Wellendorff et al., 2012). All variants are GGAs with the same dispersion, so their spread misses shared errors. Of our 124 nonmagnetic compounds, 65% had a measured enthalpy within one spread. BEEF-vdW's formation enthalpies averaged 0.18 eV per atom too shallow for insulators, 0.12 for carbides, nitrides and borides, and about right for intermetallics. VASP gives the energies, their parts, forces and stresses, and ASE makes the ensemble's members from the parts. Our own scripts step the structures to their minima, take differences between phases, and work out the members' spread and shares.", "caveats": ["Our PAW files hold the 4f electrons of Er in the core, as those of a trivalent ion, so its 4f moments and levels are left out unless a method treats that shell by name."]}, "notes": ["Energies in BEEF-vdW, by VASP. Each spread is one standard deviation over its ensemble of functionals, with the structures and densities held.", "It wasn't set against any competing phase."], "values": {"formation_energy_in_BEEF-vdW_in_eV_per_atom": -1.072, "spread_of_the_formation_energy_over_BEEF-vdW's_ensemble_in_eV_per_atom": 0.112}, "structure": {"origin_choice": 2, "cell": {"a": 7.6}, "sites": [["Er", "8a", 0.125, 0.125, 0.125], ["Pt", "16d", 0.5, 0.5, 0.5]], "relaxed_in": "r²SCAN", "starting_structure": "a measured one from the Crystallography Open Database"}, "notes_on_the_results": {"notes": ["The crystal was relaxed again in BEEF-vdW, without spin, as its ground state had no moments, and its volume grew by 3.6%.", "Formation energy: −1.072 eV per atom, with a spread of 0.112, from hcp Er (space group P6_3/mmc) and fcc Pt (space group Fm-3m, ferromagnetic in BEEF-vdW, unlike the real metal)."], "on_the_method": {"uncertainty_of_the_calculation": {"formation energy": "0.11 eV per atom"}}}, "run_times": {"this_calculation": ["VASP, BEEF-vdW single point, 2 runs (6 atoms): 15 s (4×4×4 k-mesh, light settings) and 47 s (432 k-points) on 16 vCPUs (AMD EPYC).", "The learned potential PET-OMat, finite-difference Hessian to precondition DFT's relaxation (6 atoms): 9 s on 4 vCPUs (AMD EPYC).", "VASP, BEEF-vdW relaxation (6 atoms, 6×6×6 k-mesh, 3 steps): 1.9 min on 16 vCPUs (AMD EPYC).", "VASP, BEEF-vdW single point with its error ensemble, 3 runs: from 28 s (1 atom, 19×19×19 k-mesh, spin-polarised) to 33 s (2 atoms, 2,250 k-points) on 16 vCPUs, summing to 91 s.", "Together these used 71 vCPU-minutes."]}}